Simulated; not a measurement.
{"formula": "Ag3SbS4", "space_group": "I-42m", "property": "barrier to an ion's migration", "of": {"ion": "Ag", "charge": 1, "mechanism": "vacancy", "path": "the easiest"}, "method": {"name": "r²SCAN in a supercell, on paths from nudged elastic bands in the learned potential PET-MAD", "program": "The DFT code, with UPET 0.3.1 and ASE 3.30 for the paths", "known_error": "For vacancies of singly charged cations in eleven crystals in our tests, plain r²SCAN missed measured barriers by 0.1 eV on average, and at worst by 0.3 eV."}, "notes": ["The barrier is the least energy, above the lowest form of one isolated vacancy, at which the hops that were found join into an endless path. The energy to make the vacancy, its binding to other defects, and zero-point motion are left out.", "The supercell has 64 atoms and repeats every 11.6 Å, with the crystal's lattice held. The vacancy is made by removing Ag⁺, against a uniform background charge, so no polaron goes with it.", "The potential's own figures, the neighbours at the saddle and the size corrections come from structures that the learned potential PET-MAD relaxed and DFT didn't. The potential was trained on r²SCAN, and has no notion of charge.", "Each energy has its own size correction, for the strain between the defect and its periodic copies, which the potential finds in a cell of 320 atoms.", "An element's sites are numbered in the order in which the structure lists them.", "The search follows a limited number of forms and hops, and can miss a lower path.", "Fixed settings of the search for hops, unless a run says otherwise: BFGS relaxes the defect's forms to 0.015 eV/Å or for 150 steps, whichever comes first. Each hop is first relaxed halfway along, in up to 5 of the roomiest ways past the atoms in between. Only hops that may bear on a barrier, and a few more, get a band, by one of those ways. Another way gets one only if its middle lies below that band's top, so a lower way can be missed. A band starts with 5 to 9 images between its ends, and has springs of 1 eV/Å² and the improved tangent. FIRE moves it to 0.3 eV/Å or for 25 steps, and then, with its top image climbing and looser limits for the others, to 0.04 eV/Å or for 80 steps. A band that passes a resting place is split there. A top image that hasn't settled is then moved on its own, by BFGS. A hop is given up if its ends relax to other places, if over 0.12 eV/Å is left on its top image, or if an atom jumps over 2.2 Å between images. In a larger cell BFGS relaxes each form and saddle to 0.01 eV/Å or for 110 steps, with a saddle kept from moving along its unstable mode, or along its band if none is found. It counts as lost there if its fastest atom's distance to one of its 4 nearest neighbours changes by over 0.3 Å. Any band still running 120 minutes into the search is stopped, and so is any relaxation at 180 minutes.", "Fixed settings of the denser bands in PET-MAD: up to 12 hops that still have no saddle, and may decide the easiest path or the barrier that was asked for, get such bands from two starts, and keep the lower. Those have 7 to 35 images between their ends, whatever number the run has set, and springs of 5 eV/Å². FIRE moves them whole for up to 250 steps, and only then do their top images climb, by BFGS. They are given up 220 minutes into the search, and in this potential the search's other two limits on time are 180 minutes longer than usual.", "Fixed settings of DFT's correction of a hop: it takes up to 10 quasi-Newton steps, which start from the potential's force constants and move no atom over 0.2 Å. They end once the next is predicted to change the energy by under 0.02 eV, or 0.06 after the last that is allowed, and that change is added. A saddle whose first forces reach 0.15 eV/Å (rms) is also tested by a step off it, if any step is left.", "The values leave out spin–orbit coupling.", "The remaining notes are on the crystal's structure and ground state.", "r²SCAN puts Cu's and Ag's filled d levels too high, so such a compound's gap is typically 0.6 to 1.1 eV too narrow, and can close."], "structure": {"cell": {"a": 5.813, "c": 11.484}, "sites": [["Ag", "2a", 0, 0, 0], ["Ag", "4d", 0, 0.5, 0.25], ["Sb", "2b", 0, 0, 0.5], ["S", "8i", 0.2356, 0.2356, 0.3796]], "relaxed_in": "r²SCAN", "starting_structure": "a calculated one from the Open Quantum Materials Database"}, "values": {"barrier_eV": 0.4, "path_crosses_the_crystal": "in all three directions", "hops_calculated_in_DFT": [{"between": "Ag2 and Ag1", "length_Å": 4.09, "direction": "along ⟨201⟩", "saddle_above_the_lowest_form_eV": 0.4}, {"between": "Ag2 and Ag2", "length_Å": 4.11, "direction": "along ⟨110⟩", "saddle_above_the_lowest_form_eV": 0.47}], "energy_above_the_lowest_form_eV": {"Ag2": 0.0, "Ag1": 0.08}, "neighbours_of_the_moving_ion": {"at_the_limiting_saddle": "3 S at 2.46 to 2.66 Å, 1 more S at 3.00 Å and 1 Sb at 3.28 Å", "nearest_other_atom_there": "Ag at 3.01 Å", "nearest_S_there_had_they_not_moved": "2.16 to 2.80 Å", "nearest_S_when_it_is_on_its_lattice_site": "4 at 2.58 Å"}, "size_correction_in_the_barrier_eV": 0.0, "by_the_learned_potential_alone": {"barrier_eV": 0.46, "energies_along_the_limiting_hop_without_size_correction_eV": [0.0, 0.1, 0.26, 0.39, 0.44, 0.46, 0.31, 0.13, 0.05], "limiting_hop_bows_by_Å": 0.7}}, "ground_state": {"method": "r²SCAN", "program": "dft", "energy_above_hull_meV_per_atom": 14, "magnetic_order": "none"}, "notes_on_the_results": {"notes": ["As the potential relaxes it, without DFT, the vacancy is lowest at Ag2. It is 0.09 eV higher at Ag1.", "For the lowest vacancy, the limiting saddle, the other form and the other saddle, DFT's energy is that of a structure which the potential relaxed and DFT didn't, since DFT's forces on it were already small.", "On the potential's vacancy and saddle, r²SCAN found forces of 0.03 eV/Å (rms), for which the change from relaxing, under 0.02 eV, was only estimated.", "Of 5 candidate hops, the potential has a finished band for 3. With no correction for the cell's size, it has the limiting hop's top at 0.46 eV. The lowest hop that this calculation left to the potential is one from Ag2 to Ag2, of 5.74 Å along c, with its top at 0.73 eV. Those with no finished band include one from Ag1 to Ag1, of 5.81 Å along a, whose roughly relaxed middle lies at 0.93 eV.", "In the supercell the potential has 0.46 eV for the saddle that limits its own easiest path, and on the same structures, with no atom moved, a second potential, PET-OMat, has 0.50 eV."]}, "run_times": {"this_property": ["The learned potential PET-MAD, relaxations and nudged elastic bands for a vacancy's hops, then single points of the smaller cell in PET-OMat (63 atoms, at least 3 paths, minima and saddles relaxed again with 319 atoms): 3.0 min on 16 vCPUs (Intel Xeon).", "The learned potential PET-MAD, finite-difference Hessian to precondition DFT's steps, 4 runs (63 atoms): 32 to 53 s each on 4 vCPUs (AMD EPYC), summing to 3.2 min.", "r²SCAN single point, 2 runs (63 atoms, 4 k-points, charged cell): 15 to 18 s each on 16 vCPUs (AMD EPYC).", "r²SCAN single point, 2 runs (63 atoms, 4 k-points, charged cell): 29 to 61 s each on 4 vCPUs (AMD EPYC).", "Together these used 75 vCPU-minutes."]}}